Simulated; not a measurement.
{"formula": "Fe2NiPt8", "space_group": "C2/m", "property": "plasma frequency and Fermi velocity", "method": {"name": "r²SCAN", "program": "The DFT code and BoltzTraP2 26.3.1", "known_error": "In our tests on 28 metals, its plasma frequencies missed the measured ones by 13% in the median and were mostly too high, most of all in the magnets Fe and FeSn, at 1.7 and 2.6 times the measured."}, "notes": ["BoltzTraP2 interpolated the bands from 7676 irreducible k-points. The sums over the Fermi surface are at 300 K, without spin–orbit coupling. The plasma frequency is Drude's, unscreened. All electrons are taken to have one mean free path λ, which isn't calculated. Correlations that make electrons heavier are left out.", "These are the figures of the magnetic order that is given, and can change much with that order.", "The remaining notes are on the crystal's structure and ground state.", "r²SCAN puts the magnetic metals Cr, Fe and Co too low in energy beside many of their compounds, so one that has been made can seem unstable, most of all where that element is among its competing phases.", "r²SCAN can give a metal moments that are too large, or that the real one lacks, and can choose the wrong order."], "structure": {"cell": {"a": 13.829, "b": 3.907, "c": 6.147, "beta": 106.01}, "sites": [["Fe", "4i", 0.2747, 0, 0.3517], ["Ni", "2a", 0, 0, 0], ["Pt", "4i", 0.0976, 0, 0.4563], ["Pt", "4i", 0.1791, 0, 0.9166], ["Pt", "4i", 0.3568, 0, 0.7999], ["Pt", "4i", 0.4545, 0, 0.2677]], "relaxed_in": "r²SCAN", "starting_structure": "a calculated one from the Alexandria database"}, "values": {"plasma_frequency_eV": 3.74, "rms_fermi_velocity_1e5_m_per_s": 3.35, "resistivity_times_mean_free_path_1e-16_ohm_m2": 14.6, "lowest_plasma_frequency_eV": 3.41, "highest_plasma_frequency_eV": 3.96, "resistivity_times_mean_free_path_along_best_axis_1e-16_ohm_m2": 12.8, "resistivity_times_mean_free_path_along_worst_axis_1e-16_ohm_m2": 18.9, "spin_polarisation_of_current_percent": 31}, "ground_state": {"method": "r²SCAN", "program": "dft", "energy_above_hull_meV_per_atom": 54, "magnetic_order": "ferromagnetic"}, "notes_on_the_results": {"notes": ["The plasma frequency is 3.96 eV normal to the ab plane, 3.81 along b and 3.41 along a, with a root mean square of 3.74.", "The resistivity times λ is 12.8 × 10⁻¹⁶ Ω m² along b, 13.3 at 5° from the normal to the ab plane and 18.9 at 5° from a, with a harmonic mean of 14.6.", "The mean plasma frequency is 3.03 eV for the majority spin and 2.19 eV for the minority spin, which add in squares. In these sums the two spins have 0.23 and 0.47 states per eV and atom, with root-mean-square velocities of 4.75 and 2.39 × 10⁵ m/s. With one relaxation time, the current's spin polarisation is 31%, in favour of the majority spin."]}, "run_times": {"this_property": ["r²SCAN single point with band energies, 39 runs (11 atoms, 600 k-points, spin-polarised): from 35 s (bands at 366 k-points) to 2.3 min (bands at 320 k-points) on 16 vCPUs, summing to 46 min.", "BoltzTraP2, band interpolation and Boltzmann transport, 4 runs (11 atoms): from 9 s (16 bands, 128 irreducible k-points) to 55 s (18 bands, 2,799 irreducible k-points) on 4 vCPUs (AMD EPYC), summing to 88 s.", "BoltzTraP2, band interpolation and Boltzmann transport (11 atoms, 18 bands, 7,676 irreducible k-points): 3.1 min on 32 vCPUs (Intel Xeon).", "Together these used 14 vCPU-hours."]}}